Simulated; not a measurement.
{"formula": "Ti3SiC2", "space_group": "P6_3/mmc", "property": "the elastic constants, and the bulk, shear and Young's moduli", "method": {"name": "small strains, starting from the crystal as relaxed in revPBE", "program": "our DFT code", "run_in": "revPBE", "as_run": ["Our DFT code strained the relaxed crystal, in revPBE."], "in_general": "The cell is strained slightly along each independent direction, its atoms are relaxed, and the elastic constants are read from the stresses, in the ground state's own method and magnetic order. The moduli are Hill's means for a dense polycrystal at 0 K. They say how a perfect crystal gives at first, and nothing of when it yields or breaks. Our DFT code, VASP or ABINIT gives the forces and stresses, and our own scripts fit the constants to them. Outside our DFT code they also relax the atoms, and they correct VASP's stress for its cutoff."}, "notes": ["Our DFT code strained the relaxed crystal, in revPBE."], "structure": {"cell": {"a": 3.087, "c": 17.809}, "sites": [["Ti", "2a", 0, 0, 0], ["Ti", "4f", "1/3", "2/3", 0.1346], ["Si", "2b", 0, 0, 0.25], ["C", "4f", "1/3", "2/3", 0.5723]], "relaxed_in": "revPBE", "starting_structure": "a measured one from the Crystallography Open Database"}, "values": {"bulk_modulus_in_GPa": 178, "shear_modulus_in_GPa": 135, "Young's_modulus_in_GPa": 324}, "notes_on_the_results": {"notes": ["Elastic constants in GPa (atoms relaxed under strains of about 2%, x along a and y in the plane of a and b): C₁₁ = 352, C₁₂ = 86.0, C₁₃ = 95.6, C₃₃ = 340, C₄₄ = 144.", "A polycrystal, by Hill's mean: bulk modulus 178 GPa, shear modulus 135 GPa, Young's modulus 324 GPa, Poisson's ratio 0.20."]}, "run_times": {"this_calculation": ["Our DFT code, revPBE relaxation in a fixed cell for the elastic constants, 4 runs (12 atoms, 1,936 k-points): from 11 s (4 steps) to 46 s (6 steps) on 16 vCPUs (AMD EPYC), summing to 1.9 min."]}}